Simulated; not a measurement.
{"formula": "Cu3PSe4", "space_group": "P-43m", "property": "plasma frequency and Fermi velocity", "method": {"name": "r²SCAN", "program": "The DFT code and BoltzTraP2 26.3.1", "known_error": "In our tests on 28 metals, its plasma frequencies missed the measured ones by 13% in the median and were mostly too high, most of all in the magnets Fe and FeSn, at 1.7 and 2.6 times the measured."}, "notes": ["BoltzTraP2 interpolated the bands from 330 irreducible k-points. The sums over the Fermi surface are at 300 K, without spin–orbit coupling. The plasma frequency is Drude's, unscreened. All electrons are taken to have one mean free path λ, which isn't calculated. Correlations that make electrons heavier are left out.", "The remaining notes are on the crystal's structure and ground state.", "r²SCAN puts Cu's and Ag's filled d levels too high, so such a compound's gap is typically 0.6 to 1.1 eV too narrow, and can close."], "structure": {"cell": {"a": 5.474}, "sites": [["Cu", "3c", 0, 0.5, 0.5], ["P", "1a", 0, 0, 0], ["Se", "4e", 0.2454, 0.2454, 0.2454]], "relaxed_in": "r²SCAN", "starting_structure": "a calculated one from the Open Quantum Materials Database"}, "values": {"plasma_frequency_eV": 1.98, "rms_fermi_velocity_1e5_m_per_s": 3.5, "resistivity_times_mean_free_path_1e-16_ohm_m2": 48.9}, "ground_state": {"method": "r²SCAN", "program": "dft", "energy_above_hull_meV_per_atom": 35, "magnetic_order": "none"}, "notes_on_the_results": {"notes": ["On their own k-mesh, these sums have 0.25 states per eV and atom at the Fermi level.", "The remaining notes are on the crystal's structure and ground state.", "The crystal lies 35 meV per atom above another structure of this formula, a measured one (COD 1531879) in space group Pmn2_1."]}, "run_times": {"this_property": ["r²SCAN single point with band energies, 3 runs (8 atoms, 7×7×7 k-mesh): from 15 s (bands at 28 k-points) to 29 s (bands at 140 k-points) on 4 vCPUs (AMD EPYC), summing to 64 s.", "r²SCAN single point with band energies, 4 runs (8 atoms, 7×7×7 k-mesh): from 17 s (bands at 330 k-points) to 23 s (bands at 320 k-points) on 16 vCPUs (AMD EPYC), summing to 82 s.", "BoltzTraP2, band interpolation and Boltzmann transport, 4 runs (8 atoms): from 4 s (4 bands, 28 irreducible k-points) to 6 s (5 bands, 330 irreducible k-points) on 4 vCPUs (AMD EPYC), summing to 19 s.", "Together these used 27 vCPU-minutes."]}}